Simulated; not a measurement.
{"formula": "K6Fe2O5", "space_group": "Cm", "property": "band gap", "method": {"name": "HSE06, without phonons or spin–orbit coupling", "program": "dft", "known_error": "In our tests on 44 magnetic insulators of 3d metals, HSE06 missed the measured gap, mostly an edge of absorption, by 0.7 eV on average, and was usually too wide."}, "notes": ["Whether the gap is direct is judged in the zone of the magnetic cell, which is twice as large as the crystal's primitive cell and folds its bands.", "Excitations within a partly filled d shell can absorb light far below this gap.", "The remaining notes are on the crystal's structure and ground state.", "r²SCAN+U can choose the wrong magnetic order, or give one to a crystal that really has none."], "caution": "The crystal's structure or ground state is in some doubt; see the notes after the results.", "structure": {"cell": {"a": 6.878, "b": 11.4, "c": 6.635, "beta": 92.78}, "sites": [["K", "2a", 0, 0, 0], ["K", "2a", 0.2858, 0, 0.6591], ["K", "4b", 0.1375, 0.2903, 0.8235], ["K", "4b", 0.1408, 0.2587, 0.3307], ["Fe", "2a", 0.43, 0, 0.1606], ["Fe", "2a", 0.8309, 0, 0.5238], ["O", "2a", 0.5731, 0, 0.4115], ["O", "4b", 0.3378, 0.1401, 0.0484], ["O", "4b", 0.4466, 0.3593, 0.6016]], "relaxed_in": "r²SCAN+U (U = 2.5 eV on Fe)", "starting_structure": "a calculated one from the Materials Project"}, "values": {"band_gap_eV": 2.76, "gap_type": "indirect", "least_direct_gap_eV": 2.85, "sizes_of_the_largest_moments_within_atomic_spheres_μB": {"Fe": 3.27, "O": 0.15}}, "ground_state": {"method": "r²SCAN+U", "program": "dft", "energy_above_hull_meV_per_atom": 5, "band_gap_eV": 2.24, "magnetic_order": "antiferromagnetic"}, "notes_on_the_results": {"notes": ["The remaining notes are on the crystal's structure and ground state.", "The lowest calculated mixture of competing phases rests on the fitted energy of Fe, with which that metal's compounds are usually off by 0.1 eV for each of its atoms, and seldom by over 0.3. Alloys and other metal-rich compounds of Fe are left out in r²SCAN+U, and one of them might lower the mixture."]}, "run_times": {"this_property": ["HSE06 single point with band energies (26 atoms, 18 k-points, bands at 6 k-points, spin-polarised): 44 s on 32 vCPUs (AMD EPYC)."]}}